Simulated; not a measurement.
{"formula": "MnCrTeO6", "space_group": "C2/c", "property": "band gap", "method": {"name": "HSE06, without phonons or spin–orbit coupling, but for the values that name the coupling", "program": "dft", "known_error": "In our tests on 44 magnetic insulators of 3d metals, HSE06 missed the measured gap, mostly an edge of absorption, by 0.7 eV on average, and was usually too wide."}, "notes": ["The least direct gap is taken within one spin.", "HSE06's band edges were sought on its k-mesh, at points where the ground state's bands lie at or near their edges, and where its own levels pointed to a narrower gap. So a place that symmetry doesn't fix is usually taken from those bands, and is only rough.", "HSE06 can hold up moments and open a false gap in a compound that is really a metal, as many with one d electron or a mixed valence are.", "That is with the moments along c, and is only an estimate, since a magnet's band edges may be other states in the two methods.", "Coordinates of k are in the reciprocal axes of the conventional cell.", "The remaining notes are on the crystal's structure and ground state.", "r²SCAN+U can choose the wrong magnetic order, or give one to a crystal that really has none.", "With a U, an order of the d orbitals can distort a crystal far more than it really does."], "caution": "The crystal's structure or ground state is in some doubt; see the notes after the results.", "structure": {"cell": {"a": 4.97, "b": 8.792, "c": 8.843, "beta": 92.13}, "sites": [["Mn", "4a", 0, 0, 0], ["Cr", "4e", 0, 0.3464, 0.25], ["Te", "4e", 0, 0.679, 0.25], ["O", "8f", 0.1616, 0.4867, 0.8696], ["O", "8f", 0.1741, 0.1627, 0.8718], ["O", "8f", 0.1867, 0.1862, 0.3654]], "relaxed_in": "r²SCAN+U (U = 1.7 eV on Mn and 1 eV on Cr)", "starting_structure": "a calculated one from the Alexandria database"}, "values": {"band_gap_eV": 1.41, "gap_type": "indirect", "valence_top_at": "zone-boundary point k = (0.5, 0.5, −0.5)", "conduction_bottom_at": "near k = (0, 0.67, 0)", "least_direct_gap_eV": 1.5, "least_direct_gap_at": "zone-boundary point k = (0, 1, 0)", "band_gap_with_spin_orbit_eV": 1.41, "sizes_of_the_largest_moments_within_atomic_spheres_μB": {"Mn": 3.53, "Cr": 2.41}}, "ground_state": {"method": "r²SCAN+U", "program": "dft", "energy_above_hull_meV_per_atom": 78, "band_gap_eV": 0.21, "band_gap_with_spin_orbit_eV": 0.2, "magnetic_order": "ferromagnetic", "kind_of_order_is_decided_in_this_method": false}, "notes_on_the_results": {"notes": ["Both edges belong to the majority spin.", "Spin–orbit coupling doesn't change the gap in r²SCAN+U on this structure, and so is taken not to change HSE06's.", "The coupling changes the ground state's gap by at most a third, and on average narrows its direct gaps by under a third of the least one, so the bands are taken not to be inverted by it.", "The remaining notes are on the crystal's structure and ground state.", "The crystal's relaxation began in space group P-31c with 18 atoms in the primitive cell, and didn't keep that symmetry.", "The magnetic order is undecided, since the lowest states are too close to rank with confidence.", "The gap depends on the order: in r²SCAN+U and on the same k-points, another state, with opposed spins and no net moment, has a gap that is 0.14 eV wider."]}, "run_times": {"this_property": ["HSE06 single point with band energies, 2 runs (18 atoms, 45 k-points, spin-polarised): 42 s (bands at 5 k-points) and 52 s (bands at 14 k-points) on 16 vCPUs (AMD EPYC)."]}}